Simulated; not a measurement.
{"formula": "HfFeGe", "space_group": "Pnma", "property": "Bader charges", "method": {"name": "r²SCAN, with Bader's analysis of the density", "program": "our DFT code", "known_error": "In our tests on over 100 crystals, our DFT code's and VASP's mean charges of an element differed by 0.01 e in the median, and by about 0.3 e at most, in perchlorates, where our DFT code's match a calculation with all the electrons."}, "notes": ["A Bader charge is not an oxidation state: in a salt it's usually smaller, and in an alloy it also counts how the atoms share the space.", "Our own script averages the atoms' charges, and gives any maximum of the density on a bond between two like atoms of a non-metal or metalloid to those atoms.", "Electrons between the atoms, as in an electride, count as an atom's unless the density has a maximum there.", "The values leave out spin–orbit coupling.", "The remaining notes are on the crystal's structure and ground state.", "r²SCAN can give a metal moments that are too large, or that the real one lacks, and can choose the wrong order."], "values": {"mean_charges_e": {"Hf": 1.5, "Fe": -0.1, "Ge": -1.4}, "mean_basin_volumes_Å3": {"Hf": 14.2, "Fe": 13.6, "Ge": 19.4}}, "structure": {"cell": {"a": 6.61, "b": 3.69, "c": 7.728}, "sites": [["Hf", "4c", -0.042, 0.25, 0.176], ["Fe", "4c", 0.3731, 0.25, 0.9428], ["Ge", "4c", 0.2454, 0.25, 0.6305]], "relaxed_in": "r²SCAN", "starting_structure": "a calculated one from the Alexandria database"}, "ground_state": {"method": "r²SCAN", "program": "our DFT code", "energy_above_hull_meV_per_atom": 0, "magnetic_order": "ferromagnetic"}, "run_times": {"this_property": ["Our DFT code, r²SCAN single point with Bader charges (12 atoms, 480 k-points, spin-polarised): 91 s on 16 vCPUs (Intel Xeon)."]}}